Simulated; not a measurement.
{"step": "CCHC* → CHC* + C*", "covered_by": "O*, 21 in the cell, or 19.7 a nm²", "face": "Rh(211)", "about": "Part of a network of reactions for the thermal atomic layer deposition of Rh on itself. The slab was cut from the crystal at rev-vdW-DF2's lattice (a = 3.811 Å), and is 8.4 Å thick, with its lowest 50% of atoms held. It has (111) terraces three atoms wide, between (100) steps. In rev-vdW-DF2's tests of this slab with Cl, CO and an adatom, a finer k-mesh than the energies' moved an energy of adsorption by up to 0.02 eV (1.3%), a wider cell (where the site was the same) by 0.006 eV (0.4%), and more held layers by 0.03 eV (1.7%), where the percentages are of those energies' mean size. The clean slab has no moment in rev-vdW-DF2, but r²SCAN+rVV10 has a magnetic state that is 2 meV an atom lower, which isn't used.", "method": "Plane-wave PAW DFT in our DFT code. rev-vdW-DF2 made the structures and vibrations, from starts that learned potentials proposed, and r²SCAN+rVV10, optB88-vdW and RPBE are single points on those structures. optB88-vdW is close kin to rev-vdW-DF2, so their agreement shows little. RPBE has no dispersion, so it binds large fragments too weakly, to the slab and to each other. A star marks what is adsorbed. Energies are electronic, with no zero-point energy unless they say so. PET-MAD ran with D3 dispersion. The slab is Rh72, with its lowest 36 atoms held, in a cell of 1.07 nm² by 25 Å, with a dipole correction. Its k-mesh is 2×2 shifted for structures and 3×3 for energies, which are extrapolated from a Gaussian smearing of 0.2 eV. Each energy had a search for lower electronic states. rev-vdW-DF2's also tested for a magnet, and the other methods have spin only where it found one. In a bond or a structure the slab's atoms are marked (s) and the layer's (l), and z is from the slab's highest atom under the layer alone. Atoms count as bonded within 1.22 times the sum of their covalent radii plus 0.1 Å, and hollows of different stacking aren't told apart. Wavenumbers are with the slab held still, so by the reduced mass the stretch of a bond to one of its atoms is too low, by up to about half where that atom is much the lighter. The layer is held still too, so the stretch of a heavy atom's bond to one of its light atoms can be several times too low. The layer's copies are spectators, and whatever the equation names is added to them. Every structure has that same count, which stay whole on the slab but are arranged anew, and its energy is taken against the layer alone, as its own search arranged it, which needn't be the lowest way. What is added can squeeze the spectators into the rest of a small cell, which can cost more than on a wide face at this coverage. Only a metal atom that is added, bare or in a complex, may bond to spectators, and not if one of its ligands is their like. Any other bond to one counts as another species, and so as another step. Whether such a layer would form, or last at a process's temperature, isn't tested here. Each reactant and product is at its lowest found, in a cell of its own with the whole layer.", "the_layer_alone_in_rev-vdW-DF2": {"copies_by_their_bonds": {"O to 3 Rh": 9, "O to 4 Rh": 6, "O to 2 Rh": 6}, "copies_under_a_slab_atom": 6, "it_rebuilds_the_face": "It moves atoms of the slab by up to about 1.5 Å."}, "search": "The learned potential PET-MAD began 18 scans and 40 guesses with the bonds half made, tried tops in 64 further arrangements of the spectators, and refined the lowest. DFT tried 2 of its lowest paths, and a lower one may exist. Moves between sites, of the spectators too, are taken to be faster than the step.", "known_errors": ["Against 15 barriers of small molecules on Ru, Rh, Ir and NiAl, derived from measurements (three are those of functionals that match molecular beams, one of them RPBE), the mean absolute error was 0.41 eV (46% of the mean size) in rev-vdW-DF2, 0.50 (55%) in r²SCAN+rVV10, 0.35 (39%) in optB88-vdW and 0.16 (18%) in RPBE. On average rev-vdW-DF2 put the 7 from the gas 0.56 eV (77%) too low, the 5 splittings on the surface 0.29 eV (31%) too low and the 3 recombinations 0.28 eV (22%) too high. In rev-vdW-DF2, 29 differences between them of over 0.2 eV (0.87 on average) were 58% off, and 86% had the right sign. So rev-vdW-DF2 missed our pass mark (0.2 eV and 25%, with differences under 50% off and 85% right in sign). RPBE met it. Trends between faces are barely tested. No measured case had a halogen, a precursor or a large ligand, or was on Mo or a silicide.", "That check is of clean faces. Among spectators only two values were checked, water's binding among O on Ru and CO's barrier to burning among O on Rh (with 0.44 of a layer, against the measured 0.5), and the mean absolute error was 0.18 eV (20% of the mean size) in rev-vdW-DF2, 0.33 (37%) in r²SCAN+rVV10, 0.18 (21%) in optB88-vdW and 0.27 (30%) in RPBE. These are too few for a pass.", "A lower arrangement may exist. A fragment that is no step's reactant has seldom had such a start.", "Of 161 random states and tops on covered faces, a search twice as long from another seed found one lower by over 0.1 eV for 29 (18%), by 1.12 eV at most, and only a higher one for 25. It found one for 1 of the 2 that had none.", "In 14 random cases with no spin in the narrower cells, VASP's r²SCAN+rVV10 gave the saddles' heights over their two ends within 0.008 eV of this program's on average (1.0% of their mean size), and 0.04 eV at worst."], "outcome": "The top is a saddle that was converged on DFT's forces, with a negative curvature along its mode. DFT relaxations from its two sides gave the structures before and after it. Those could stop at 0.05 eV/Å, so either may be a shelf and no true minimum.", "top_above_the_reactants_eV": {"covered": {"rev-vdW-DF2": 2.15, "r²SCAN+rVV10": 2.24, "optB88-vdW": 2.13, "RPBE": 2.14, "range": "0.11 eV, 5% of their mean size (0.11 eV without RPBE)"}, "clean": {"rev-vdW-DF2": 1.06, "r²SCAN+rVV10": 1.0, "optB88-vdW": 1.21, "RPBE": 1.16}}, "top_above_the_products_eV": {"covered": {"rev-vdW-DF2": 1.71, "r²SCAN+rVV10": 1.81, "optB88-vdW": 1.51, "RPBE": 1.81, "range": "0.30 eV, 18% of their mean size (0.30 eV without RPBE)"}, "clean": {"rev-vdW-DF2": 1.95, "r²SCAN+rVV10": 2.07, "optB88-vdW": 2.01, "RPBE": 1.99}}, "reaction_energy_eV": {"covered": {"rev-vdW-DF2": 0.45, "r²SCAN+rVV10": 0.43, "optB88-vdW": 0.61, "RPBE": 0.33, "range": "0.28 eV, 62% of their mean size (0.18 eV without RPBE)", "signs": "agree"}, "clean": {"rev-vdW-DF2": -0.89, "r²SCAN+rVV10": -1.07, "optB88-vdW": -0.8, "RPBE": -0.83}}, "rise_of_the_top_from_the_clean_face_eV": {"rev-vdW-DF2": 3.42, "r²SCAN+rVV10": 3.53, "optB88-vdW": 3.01, "RPBE": 3.52, "range": "0.52 eV, 15% of their mean size (0.52 eV without RPBE)", "signs": "agree"}, "rates": {"about": "By transition-state theory, at kT/h over the highest in free energy of the top and the two sides, with no tunnelling, diffusion or count of equivalent paths. Where two fragments meet, a constant is per site, and is to be multiplied by both coverages. The adsorbate's atoms vibrate harmonically on a rigid slab, with imaginary modes and those under 50 cm⁻¹ raised to that, which understates the entropy of what is loosely bound. They leave out the layer's own vibrations and the entropy of its arrangements.", "°C": [200, 300, 400], "forward": {"rev-vdW-DF2_zero_point_change_to_the_top_eV": -0.11, "rev-vdW-DF2_prefactor_over_the_top_at_300_°C_per_s": "3.0e+13", "log10_rate_constant_per_s": {"rev-vdW-DF2": [-8.4, -4.5, -1.7], "r²SCAN+rVV10": [-9.3, -5.2, -2.4], "optB88-vdW": [-8.2, -4.3, -1.5], "RPBE": [-8.3, -4.4, -1.6], "range": [1.1, 0.9, 0.9], "range_without_RPBE": [1.1, 0.9, 0.9]}}, "backward": {"rev-vdW-DF2_zero_point_change_to_the_top_eV": -0.06, "rev-vdW-DF2_prefactor_over_the_top_at_300_°C_per_s": "2.1e+13", "log10_rate_constant_per_s": {"rev-vdW-DF2": [-4.3, -1.1, 1.1], "r²SCAN+rVV10": [-5.4, -2.1, 0.3], "optB88-vdW": [-2.3, 0.5, 2.5], "RPBE": [-5.4, -2.0, 0.3], "range": [3.1, 2.6, 2.2], "range_without_RPBE": [3.1, 2.6, 2.2]}}}, "in_rev-vdW-DF2": {"apart": {"CCHC*": "C to 3 Rh (×2); C to 1 Rh", "C*": "C to 5 Rh", "CHC*": "C to 3 Rh; C to 2 Rh"}, "along_the_path": {"before": {"eV_against_the_top_on_the_structures_mesh": -2.1, "parting_C1–C2_Å": 1.44, "bonded": "C to 3 Rh (×2); C to 1 Rh"}, "top": {"eV_against_the_top_on_the_structures_mesh": 0.0, "parting_C1–C2_Å": 2.37, "bonded": "C to 3 Rh (×2); C to 1 Rh"}, "after": {"eV_against_the_top_on_the_structures_mesh": -0.18, "parting_C1–C2_Å": 2.96, "bonded": "C to 3 Rh (×2); C to 1 Rh"}}, "at_the_top": {"bonds_to_the_slab_Å": {"C1–Rh(s)": [1.86, 1.89, 1.93], "C2–Rh(s)": [2.18], "C4–Rh(s)": [1.99, 2.09, 2.17]}, "own_bonds_Å": {"C2–H3": 1.08, "C2–C4": 1.3}, "bader_charge_e": -0.31, "bader_charges_e": {"C1": -0.2, "C2": -0.16, "H3": 0.22, "C4": -0.18}, "work_function_eV": {"the_layer_alone": 7.13, "with_it": 6.92}, "moment_of_the_cell_μB": 1.03, "wavenumbers_cm-1": "189i 270 310 352 394 441 496 602 677 789 1524 3196", "to_the_nearest_spectators_Å": ["C1–O(l) 2.43", "C1–O(l) 2.43", "C4–O(l) 2.67"], "structure_Å": "C1 0.00 0.00 -0.17; C2 -2.12 0.55 0.74; H3 -2.39 -0.28 1.39; C4 -2.27 1.70 0.15; Rh(s) 0.66 -1.33 -1.35; Rh(s) -1.51 0.31 -1.34; Rh(s) 1.12 1.48 -0.07; Rh(s) -3.49 2.11 -1.49; Rh(s) -1.02 3.23 -0.02; O(l) 1.99 0.24 -1.56; O(l) -0.28 1.96 -1.57; O(l) -2.28 3.68 -1.63"}}, "doubts": ["Some of these results are doubtful; see the notes after them."], "notes_on_the_results": {"doubts": ["CCHC*, with the layer, moves an atom of the slab by about 1.43 Å, so it doesn't simply lie on the face as that was cut.", "CCHC* has a moment, but r²SCAN+rVV10 would make the whole slab a magnet. So that method ran without spin, and its energy includes rev-vdW-DF2's change with spin, of -0.01 eV.", "C*, with the layer, moves an atom of the slab by about 1.32 Å, so it doesn't simply lie on the face as that was cut.", "In rev-vdW-DF2 1 of 5 starts of C* didn't stay as they were. The lowest of those moved an atom of the surface by 2.4 Å, 0.37 eV below the given state, which may be short-lived.", "CHC*, with the layer, moves an atom of the slab by about 1.4 Å, so it doesn't simply lie on the face as that was cut.", "CHC* has a moment, but r²SCAN+rVV10 would make the whole slab a magnet. So that method ran without spin, and its energy includes rev-vdW-DF2's change with spin, of -0.02 eV.", "In rev-vdW-DF2 1 of 4 starts of CHC* didn't stay as they were. The lowest of those moved an atom of the surface by 2.3 Å, 0.04 eV below the given state, which may be short-lived.", "The top, with the layer, moves an atom of the slab by about 1.38 Å, so it doesn't simply lie on the face as that was cut.", "The top has a moment, but r²SCAN+rVV10 would make the whole slab a magnet. So that method ran without spin, and its energy includes rev-vdW-DF2's change with spin, of -0.01 eV."]}, "run_times": ["a search for a fragment's layers with the learned potential PET-MAD (97 atoms): 5,657 s on 16 vCPUs (AMD EPYC).", "anneals by molecular dynamics, and relaxations with a learned potential, and not DFT (93 atoms): 70 s on one shared H100.", "relaxations with a learned potential, and not DFT (93 atoms): 1 s on one shared H100.", "rev-vdW-DF2 relaxation of a slab in our DFT code, 5 runs (93 atoms): 95 to 320 s each on 16 vCPUs (AMD EPYC).", "rev-vdW-DF2 single point on a slab in our DFT code, with a search for lower electronic states, 4 runs (93 to 97 atoms): 38 to 2,677 s each on 16 vCPUs (AMD EPYC, Intel Xeon).", "a search for a fragment's poses with the learned potential PET-MAD (76 atoms): 439 s on 16 vCPUs (Intel Xeon).", "a search for a step's saddles with the learned potential PET-MAD, 2 runs (76 to 97 atoms): 970 to 1,569 s each on 16 vCPUs (Intel Xeon).", "a search for a fragment's poses among spectators with the learned potential PET-MAD (97 atoms): 1,360 s on 16 vCPUs (AMD EPYC).", "rev-vdW-DF2 search for a saddle and its ends in our DFT code, with the learned potential PET-MAD choosing the steps (97 atoms): 2,359 s on 16 vCPUs (Intel Xeon).", "r²SCAN+rVV10 single point on a slab in our DFT code, with a search for lower electronic states, 2 runs (93 to 97 atoms): 346 to 514 s each on 16 vCPUs (AMD EPYC, Intel Xeon).", "optB88-vdW single point on a slab in our DFT code, with a search for lower electronic states, 2 runs (93 to 97 atoms): 86 to 2,484 s each on 16 vCPUs (AMD EPYC, Intel Xeon).", "RPBE single point on a slab in our DFT code, with a search for lower electronic states, 2 runs (93 to 97 atoms): 58 to 802 s each on 16 vCPUs (AMD EPYC).", "rev-vdW-DF2 force constants of an adsorbate by finite differences in our DFT code (97 atoms): 777 s on 16 vCPUs (Intel Xeon)."]}